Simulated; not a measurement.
{"formula": "BaCeI2Br2", "space_group": "C2/c", "property": "altermagnetism and spin splitting", "method": {"name": "r²SCAN+U (U = 1 eV on Ce)", "program": "dft", "known_error": "Its classing of a given order agreed with a second analysis for all 137 antiferromagnets in our tests, so it is as sure as the calculated order and structure."}, "notes": ["These values belong to the calculated collinear order, which may well not be the real one, and another order would have others.", "In the calculated order, spins are opposed in half of the Ce–Ce pairs at 3.65 Å. The real crystal's pattern can be another.", "The values leave out spin–orbit coupling.", "The remaining notes are on the crystal's structure and ground state.", "In our tests on UO₂, CeO₂ and CeF₃, the gap in r²SCAN+U was about 1 to 3 eV too narrow (against the measured gaps in Chen and Kaltsoyannis, J. Phys. Chem. C 126, 11426, 2022; Lukens et al., Chemical Science, 2023; and Itoh et al., Journal of Luminescence, 2009).", "r²SCAN+U can choose the wrong magnetic order, or give one to a crystal that really has none."], "caution": "The crystal's structure or ground state is in some doubt; see the notes after the results.", "values": {"is_altermagnet": false, "largest_spin_moment_within_a_sphere_μB": 1.36}, "structure": {"cell": {"a": 10.246, "b": 14.973, "c": 7.297, "beta": 124.58}, "sites": [["Ba", "4e", 0, 0.1259, 0.25], ["Ce", "4e", 0, 0.5002, 0.25], ["I", "8f", 0.1169, 0.3211, 0.5955], ["Br", "8f", 0.2064, 0.0535, 0.7673]], "relaxed_in": "r²SCAN+U (U = 1 eV on Ce)", "starting_structure": "a calculated one, made by putting other elements into a structure from the Materials Project or the Crystallography Open Database and relaxing it with the learned potential PET-OMat"}, "ground_state": {"method": "r²SCAN+U", "program": "dft", "energy_above_hull_meV_per_atom": 2, "magnetic_order": "antiferromagnetic"}, "notes_on_the_results": {"notes": ["It isn't an altermagnet, since a translation takes one spin's atoms to the other's, which makes the two spins' bands the same at every k-point. None of the orders that were searched is one.", "The remaining notes are on the crystal's structure and ground state.", "The ground state's band edges weren't searched for again with spin–orbit coupling, so its gap with that may be too wide."]}}